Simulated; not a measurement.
{"formula": "K2Na4Co2O5", "space_group": "P4_2/mnm", "property": "electronic permittivity and Born charges", "method": {"name": "HSE06 perturbation theory, with the ions held, on the structure from r²SCAN+U (U = 2.3 eV on Co), in its magnetic order and averaged over that order's domains", "program": "dft", "known_error": "In our tests of HSE06 on 15 magnetic insulators, beside four in which it gave no value or didn't finish, the electronic permittivity was typically 6% from the measured one, and no crystal's mean error was much over 10%, except in two compounds of Eu, whose values were 20 and 51% too high."}, "notes": ["The indices and the reflectance, at normal incidence, hold well below the gap and above the vibrations, and the polarisability is by Clausius and Mossotti's relation. A single permittivity is a mean over directions, and the single index and the reflectance follow from the mean electronic permittivity. The principal indices are listed lowest first, and the birefringence is their spread.", "Tensors have x along a and y in the plane of a and b, and a Born tensor is that of the atom at its site's listed position, with a row for each direction of the field. An element's sites are numbered in the structure's order.", "The remaining notes are on the crystal's structure and ground state.", "In our tests on oxides, the gap in r²SCAN with a U missed measured ones by 0.5 eV on average, and was about as often too wide as too narrow.", "r²SCAN+U can choose the wrong magnetic order, or give one to a crystal that really has none."], "caution": "Some of these results are doubtful; see the notes after them.", "values": {"electronic_permittivity": 3.02, "refractive_index": 1.74, "principal_refractive_indices": [1.727, 1.727, 1.756], "birefringence": 0.028, "reflectance_below_the_gap": 0.072, "electronic_polarisability_Å3_per_formula_unit": 19.6, "electronic_permittivity_tensor": [[2.98, 0, 0], [0, 2.98, 0], [0, 0, 3.08]], "born_charges_e": [{"site": "K", "mean": 1.16, "tensor": [[1.23, 0.08, 0], [0.08, 1.23, 0], [0, 0, 1.02]]}, {"site": "Na1", "mean": 1.05, "tensor": [[1.05, -0.09, 0], [0.09, 1.05, 0], [0, 0, 1.04]]}, {"site": "Na2", "mean": 0.99, "tensor": [[0.94, 0.02, 0], [0.02, 0.94, 0], [0, 0, 1.08]]}, {"site": "Co", "mean": 1.31, "tensor": [[0.54, -1.14, 0], [-1.14, 0.54, 0], [0, 0, 2.83]]}, {"site": "O1", "mean": -1.84, "tensor": [[-2.01, 1.02, 0], [1.02, -2.01, 0], [0, 0, -1.51]]}, {"site": "O2", "mean": -1.79, "tensor": [[-1.38, -0.28, -0.43], [-0.28, -1.38, -0.43], [-0.21, -0.21, -2.61]]}]}, "structure": {"cell": {"a": 6.289, "c": 10.316}, "sites": [["K", "4f", 0.3042, 0.3042, 0], ["Na", "4d", 0, 0.5, 0.25], ["Na", "4e", 0, 0, 0.2207], ["Co", "4g", 0.2139, 0.7861, 0], ["O", "2a", 0, 0, 0], ["O", "8j", 0.2158, 0.2158, 0.3358]], "relaxed_in": "r²SCAN+U (U = 2.3 eV on Co)", "starting_structure": "a measured one from the Crystallography Open Database"}, "ground_state": {"method": "r²SCAN+U", "program": "dft", "energy_above_hull_meV_per_atom": 0, "magnetic_order": "antiferromagnetic"}, "notes_on_the_results": {"notes": ["The structure's stability wasn't tested in HSE06. In r²SCAN+U a vibration at Γ is imaginary, at 34i cm⁻¹.", "The remaining notes are on the crystal's structure and ground state.", "The lowest calculated mixture of competing phases rests on the fitted energy of Co, with which that metal's compounds are usually off by 0.1 eV for each of its atoms, and seldom by over 0.3. Alloys and other metal-rich compounds of Co are left out in r²SCAN+U, and one of them might lower the mixture."]}, "run_times": {"this_property": ["HSE06 single point (26 atoms, 18 k-points, spin-polarised): 4.3 min on 16 vCPUs (AMD EPYC).", "HSE06 DFPT permittivity and Born charges with their ground state (26 atoms, 18 k-points, further k-points of its own for the field's response, spin-polarised): 6.1 min on 32 vCPUs (AMD EPYC).", "Together these used 4.4 vCPU-hours."]}}